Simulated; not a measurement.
{"formula": "KIn3O2F6", "space_group": "P-3m1", "property": "band gap", "method": {"name": "HSE06, without phonons or spin–orbit coupling, but for the values that name the coupling", "program": "dft", "known_error": "In our tests on crystals other than halides to which it gave 4 to 6 eV, HSE06 missed 14 measured band gaps by 0.4 eV on average, nearly always too narrow, and 28 edges of absorption by as much, either way."}, "values": {"band_gap_eV": 4.88, "gap_type": "direct", "valence_top_at": "Γ", "conduction_bottom_at": "Γ", "least_direct_gap_eV": 4.88, "band_gap_with_spin_orbit_eV": 4.88}, "structure": {"cell": {"a": 6.467, "c": 5.928}, "sites": [["K", "1a", 0, 0, 0], ["In", "3f", 0.5, 0, 0.5], ["O", "2d", "1/3", "2/3", 0.3434], ["F", "6i", 0.1732, 0.8268, 0.6946]], "relaxed_in": "r²SCAN", "starting_structure": "a calculated one, made by putting other elements into a structure from the Materials Project or the Crystallography Open Database and relaxing it with the learned potential PET-OMat"}, "ground_state": {"method": "r²SCAN", "program": "dft", "energy_above_hull_meV_per_atom": 74, "band_gap_eV": 3.71, "magnetic_order": "none"}, "notes_on_the_results": {"notes": ["The valence bands are as high at A, to within 0.01 eV.", "Spin–orbit coupling doesn't change the gap in r²SCAN on this structure, and so is taken not to change HSE06's."]}, "run_times": {"this_property": ["HSE06 single point with band energies (12 atoms, 36 k-points, bands at 2 k-points): 21 s on 16 vCPUs (Intel Xeon).", "r²SCAN+SOC single point with band energies (12 atoms, 48 k-points, with a search for the band edges over many further k-points): 9 s on 16 vCPUs (Intel Xeon).", "Together these used 8.0 vCPU-minutes.", "Of these, the runs added for a study of the band edges with spin–orbit coupling (methods run: r²SCAN+SOC) used 2.4 vCPU-minutes.", "A calculation may also rest on runs that weren't added for it."]}}